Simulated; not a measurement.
{"formula": "FeSiO3", "space_group": "Pbca", "property": "the elastic constants, and the bulk, shear and Young's moduli", "method": {"name": "small strains, starting from the crystal as relaxed in LAK", "program": "VASP 6.6.1", "run_in": "LAK", "as_run": ["VASP strained the relaxed crystal, in LAK."], "in_general": "The cell is strained slightly along each independent direction, its atoms are relaxed, and the elastic constants are read from the stresses, in the ground state's own method and magnetic order. The moduli are Hill's means for a dense polycrystal at 0 K. They say how a perfect crystal gives at first, and nothing of when it yields or breaks. Our DFT code, VASP or ABINIT gives the forces and stresses, and our own scripts fit the constants to them. Outside our DFT code they also relax the atoms, and they correct VASP's stress for its cutoff."}, "notes": ["VASP strained the relaxed crystal, in LAK."], "structure": {"cell": {"a": 5.292, "b": 18.537, "c": 9.16}, "sites": [["Fe", "8c", 0.1184, 0.1254, 0.1521], ["Fe", "8c", 0.1093, 0.1237, 0.5054], ["Si", "8c", 0.0617, 0.7238, 0.6625], ["Si", "8c", 0.224, 0.0243, 0.8323], ["O", "8c", 0.0535, 0.6893, 0.1604], ["O", "8c", 0.0708, 0.6839, 0.5062], ["O", "8c", 0.0639, 0.5504, 0.7107], ["O", "8c", 0.173, 0.1948, 0.7371], ["O", "8c", 0.1969, 0.5639, 0.9816], ["O", "8c", 0.227, 0.5635, 0.3301]], "relaxed_in": "LAK", "starting_structure": "a measured one from the Crystallography Open Database"}, "values": {"bulk_modulus_in_GPa": null, "shear_modulus_in_GPa": null, "Young's_modulus_in_GPa": null}, "notes_on_the_results": {"notes": ["Stiffness: no result. A strained cell's calculation didn't finish."]}, "run_times": {"this_calculation": ["The learned potential PET-OMat, finite-difference Hessian to precondition DFT's relaxation (80 atoms): 63 s on 4 vCPUs (AMD EPYC).", "VASP, LAK relaxation in a fixed cell for the elastic constants, unfinished (80 atoms, 24 k-points, spin-polarised): 10 h on 32 vCPUs (Intel Xeon).", "Together these used 320 vCPU-hours."]}}